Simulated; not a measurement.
{"formula": "Sc2CPo", "space_group": "P6_3/mmc", "property": "relaxed structure and formation energy", "method": {"name": "r²SCAN", "program": "our DFT code", "known_error": "On compounds other than oxides and halides in our tests, it missed measured formation enthalpies by 0.06 eV per atom and volumes by 1.6% on average."}, "notes": ["A learned potential took the relaxation's first steps, and DFT finished it. No distortion of lower symmetry was looked for, except any that an order of spins or orbitals brings, so the crystal may be unstable against one.", "The values with spin–orbit coupling rest on a further run, with no atom moved. All the others leave it out. In our tests on six compounds, our DFT code and VASP differed by 0.01 eV per atom on average in the coupling's effect on the formation energy.", "The hull is built from a list of measured and predicted phases of these elements, in the same method. Most of those were relaxed by a learned potential and then loosely by DFT, which in a few left the potential's cell as it was.", "In our tests the cohesive energies of 22 transition metals missed by 0.4 eV per atom on average, and a compound carries its elements' errors in proportion.", "Without spin–orbit coupling, which lowers free atoms of Tl, Pb, Bi and Po, the cohesive energy is too high.", "The density takes Po's mass number as 209.", "The states at the Fermi level are averaged over about 0.1 eV.", "Our list of phases has no other structure of this formula, so none was compared.", "Nearly all the compounds of Po from which the hull is built are copies of like elements' compounds, so a missing competing phase is likelier than usual.", "Polonium has no stable isotope, so this crystal is radioactive."], "values": {"formation_energy_eV_per_atom": -0.829, "energy_above_hull_meV_per_atom": 16, "cohesive_energy_eV_per_atom": 5.29, "band_gap_eV": 0.0, "states_at_fermi_level_per_eV_per_atom": 0.43, "unenhanced_sommerfeld_coefficient_mJ_per_K2_per_mol_of_atoms": 1.01, "density_g_per_cm3": 6.77, "volume_Å3_per_atom": 19.07, "magnetic_order": "none", "formation_energy_with_spin_orbit_eV_per_atom": -0.787, "band_gap_with_spin_orbit_eV": 0.0, "states_at_fermi_level_with_spin_orbit_per_eV_per_atom": 0.42, "dimensions_of_bonding": 3, "is_polar": false, "nearest_neighbours_Å": {"Sc–C": 2.38, "Sc–Po": 3.06}, "neighbours": {"Sc": "3 C at 2.38 Å, 3 Po at 3.06 Å and 9 Sc (3 at 3.11 and 6 at 3.59 Å)", "C": "6 Sc at 2.38 Å [CSc₆ octahedron, angles 82 to 98°]", "Po": "6 Sc at 3.06 Å and 6 Po at 3.59 Å"}, "lowest_mixture_of_other_formulas": [{"formula": "Sc4C3", "space_group": "I-43d", "share_of_atoms": 0.494, "formation_energy_eV_per_atom": -0.641, "structure_is_from": "the Materials Project"}, {"formula": "Sc3Po4", "space_group": "C2/m", "share_of_atoms": 0.438, "formation_energy_eV_per_atom": -1.119, "structure_is_by_analogy": true}, {"formula": "Sc15C19", "space_group": "P4/mnc", "share_of_atoms": 0.069, "formation_energy_eV_per_atom": -0.563, "structure_is_from": "the Materials Project"}], "energy_above_that_mixture_meV_per_atom": 16}, "structure": {"cell": {"a": 3.59, "c": 13.67}, "sites": [["Sc", "4f", "1/3", "2/3", 0.585], ["C", "2a", 0, 0, 0], ["Po", "2c", "1/3", "2/3", 0.25]], "relaxed_in": "r²SCAN", "before_relaxation": {"source": "a guess, made by putting other elements into another crystal's structure, with its cell estimated from like compounds, by learned potentials and a fit to DFT's volumes", "space_group": "P6_3/mmc", "cell": {"a": 3.645, "c": 13.342}, "sites": [["Sc", "4f", "1/3", "2/3", 0.5866], ["C", "2a", 0, 0, 0], ["Po", "2c", "1/3", "2/3", 0.25]]}}, "notes_on_the_results": {"notes": ["Through its 3 C, Sc shares edges with 3 Sc, and corners with 9 Sc (Sc–C–Sc 98 to 180°). That count leaves out Po.", "The formation energy is relative to hcp Sc (ferromagnetic in r²SCAN, unlike the real metal; the moments lower that metal by about 40 meV per Sc atom), graphite and simple cubic Po.", "The relaxed crystal is itself among the listed phases, one built by analogy with a form of Sc₂CTe.", "No lower state came from starting with parallel spins."]}, "run_times": {"relaxation_and_ground_state": ["The learned potential PET-MAD, first guess at the structure, which DFT may not use (8 atoms): 18 s on 4 vCPUs (AMD EPYC).", "Our DFT code, r²SCAN single point, 5 runs (8 atoms): from 9 s (300 k-points, light settings) to 39 s (300 k-points, spin-polarised, light settings) on 4 vCPUs (Intel Xeon), summing to 2.1 min.", "Our DFT code, r²SCAN relaxation (8 atoms, 300 k-points, 9 steps): 75 s on 4 vCPUs (Intel Xeon).", "Our DFT code, r²SCAN relaxation (8 atoms, 784 k-points, 8 steps): 42 s on 16 vCPUs (Intel Xeon).", "Our DFT code, r²SCAN single point with band energies (8 atoms, 363 k-points, bands at 125 k-points): 33 s on 4 vCPUs (Intel Xeon).", "Our DFT code, r²SCAN single point with density of states (8 atoms, 192 k-points, 1,536-point k-mesh for the density of states): 25 s on 4 vCPUs (Intel Xeon).", "Our DFT code, r²SCAN+SOC single point with density of states (8 atoms, 192 k-points, 1,536-point k-mesh for the density of states): 46 s on 16 vCPUs (Intel Xeon).", "Together these used 42 vCPU-minutes."]}}